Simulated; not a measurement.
{"formula": "CrPaSb2O8", "space_group": "Cmmm", "property": "orbital make-up of the electronic states", "method": {"name": "r²SCAN+U (U = 1 eV on Cr), with Löwdin's projections of the states", "program": "our DFT code", "known_error": "In our tests on eleven compounds of Cr to Ni, VASP's U, which acts on other orbitals than our DFT code's, gave the d states 1 to 9 points more of the valence edge, in one made the lowest empty state another band's, and moved the d states' centre up by up to 0.4 eV and the anion's p down by up to 0.6 in the five where those were compared, while another choice of orbitals often changes a share by 10 to 60% of itself."}, "notes": ["Our DFT code projects the states on free atoms' orbitals, made orthogonal by Löwdin's method, and our own script averages over energy, so counts and shares are approximate.", "A shell's centre is the mean energy of the middle 80% of its filled states, over all its element's atoms, and its marks are the means around their 10% and 90% points. Its count includes its share of the bonds, so a formally empty shell has one too.", "What a shell has below the lowest energy that is counted, as in the 2s bands of N, O and F, is left out, so its count can be short.", "Energies are from the Fermi level, and states are counted down to −12 eV, or −17 for Sb 5s. A shell may have gaps between its marks, so its centre is a mean and needn't be a level. Weight in a distant band can pull a mark far out, and the centre too.", "The U lowers the filled states of the shell that it acts on and raises the empty ones, so these figures depend on its size.", "In reality the 5f states of Pa are much changed by spin–orbit coupling and by correlation, which are left out, so their figures are only a rough guide.", "Densities of states are of both spins, and are converged to about 5%, except beside narrow peaks and in dips. Those at the Fermi level are averaged over about 0.1 eV, so beside a steep edge they take in its tail.", "The rest of the states lies in shells that aren't named, such as most elements' outer s, or in no orbital, as between the atoms. Most metals' empty p shells aren't projected on, so their neighbours' counts and shares take in part of that weight.", "The d shell of Pa is wide enough to take in part of the neighbours' states, so its weight in the filled states and at the Fermi level can be too high.", "These states are calculated without spin–orbit coupling, which would split Sb 5p.", "The remaining notes are on the crystal's structure and ground state.", "Few compounds of Pa have been made, so a missing competing phase is likelier than usual.", "r²SCAN+U can choose the wrong magnetic order, or give one to a crystal that really has none."], "caution": "The crystal's structure or ground state is in some doubt; see the notes after the results.", "structure": {"cell": {"a": 6.846, "b": 6.901, "c": 6.64}, "sites": [["Cr", "2a", 0, 0, 0], ["Pa", "2d", 0, 0, 0.5], ["Sb", "4l", 0, 0.5, 0.2336], ["O", "4i", 0, 0.2985, 0], ["O", "4j", 0, 0.3207, 0.5], ["O", "8o", 0.1899, 0, 0.2377]], "relaxed_in": "r²SCAN+U (U = 1 eV on Cr)", "starting_structure": "a calculated one from the Alexandria database"}, "values": {"filled_shells": {"Cr 3d": {"electrons_per_atom": 4.1, "centre_eV": -4.04, "lower_mark_eV": -6.7, "upper_mark_eV": -2.3}, "Pa 6d": {"electrons_per_atom": 1.5, "centre_eV": -6.22, "lower_mark_eV": -8.5, "upper_mark_eV": -3.9}, "Pa 5f": {"electrons_per_atom": 1.5, "centre_eV": -4.55, "lower_mark_eV": -6.9, "upper_mark_eV": -1.6}, "Sb 5s": {"electrons_per_atom": 1.2, "centre_eV": -8.25, "lower_mark_eV": -11.3, "upper_mark_eV": -0.6}, "Sb 5p": {"electrons_per_atom": 1.2, "centre_eV": -7.19, "lower_mark_eV": -8.2, "upper_mark_eV": -5.1}, "O 2p": {"electrons_per_atom": 4.9, "centre_eV": -5.36, "lower_mark_eV": -8.1, "upper_mark_eV": -3.5}}, "states_at_the_fermi_level_per_eV_per_atom": 0.089, "mean_states_per_eV_per_atom_in_ranges_from_the_fermi_level": {"−1.5 to 0 eV": 0.11, "−0.3 to 0 eV": 0.084, "0 to 0.3 eV": 0.21, "0 to 1.5 eV": 0.6}, "shares_at_the_fermi_level_percent": {"O 2p": 34, "Sb 5s": 30, "Pa 5f": 21, "Cr 3d": 4, "Pa 6d": 3, "Sb 5p": 2, "the rest": 6}, "states_at_the_fermi_level_per_eV_per_atom_of_its_element": {"Cr 3d": 0.047, "Pa 6d": 0.027, "Pa 5f": 0.23, "Sb 5s": 0.16, "Sb 5p": 0.008, "O 2p": 0.045}}, "ground_state": {"method": "r²SCAN+U", "program": "our DFT code", "energy_above_hull_meV_per_atom": 205, "magnetic_order": "antiferromagnetic"}, "notes_on_the_results": {"notes": ["Within 1.5 eV of the Fermi level the density of states, per eV and atom and averaged over about 0.1 eV, is highest (1.26) at +1.30 eV. It stays above half of that from +0.98 to +1.48 eV. Within 1.5 eV of the Fermi level it is lowest (0.023) at the lower end of that range.", "The remaining notes are on the crystal's structure and ground state.", "The electrons with a U may settle in several states, and this is the lowest that a search found in this cell.", "The crystal comes out as a metal with its U, which suits insulators: a U favours moments, and an order of charges or orbitals that would open a gap can be missed."]}, "run_times": {"this_property": ["Our DFT code, r²SCAN+U single point with density of states (24 atoms, 150 k-points, 10×10×10 k-mesh for the density of states, spin-polarised): 1.7 min on 16 vCPUs (Intel Xeon)."]}}